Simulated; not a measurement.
{"formula": "Cr2ZrTaO8", "space_group": "Cmmm", "property": "magnetic ordering temperature, exchange couplings and magnons", "method": {"name": "r²SCAN linear response, with a classical Monte Carlo", "program": "The DFT code and UppASD 6.0.2"}, "notes": ["The spins are turned slightly, with all the electrons free to relax, and the energy is mapped on E = −Σ J e·e over pairs of unit vectors, so a positive J favours parallel spins.", "The response leaves out the U with which the crystal was relaxed.", "The Curie–Weiss temperature is much rougher than an ordering temperature, and can have the wrong sign where couplings compete.", "A coupling's neighbours are the number of such pairs that an atom of its first site has, on average.", "The values leave out spin–orbit coupling.", "The remaining notes are on the crystal's structure and ground state.", "r²SCAN+U can choose the wrong magnetic order, or give one to a crystal that really has none."], "caution": "Some of these results are doubtful; see the notes after them.", "structure": {"cell": {"a": 6.554, "b": 6.544, "c": 6.169}, "sites": [["Cr", "4k", 0, 0, 0.2503], ["Zr", "2b", 0.5, 0, 0], ["Ta", "2c", 0.5, 0, 0.5], ["O", "4g", 0.1835, 0, 0], ["O", "4h", 0.1935, 0, 0.5], ["O", "8n", 0, 0.2989, 0.2623]], "relaxed_in": "r²SCAN+U (U = 1 eV on Cr)", "starting_structure": "a calculated one from the Alexandria database"}, "values": {"curie_temperature_K": 279, "mean_field_temperature_K": 420, "curie_weiss_temperature_K": 420, "model_keeps_the_order": true, "magnon_bandwidth_meV": 151, "spin_wave_stiffness_meV_Å2": 223, "exchange_stiffness_pJ_per_m": 3.4, "mean_spins_with_what_they_induce_μB": {"Cr": 2.5}, "chief_couplings": [{"pair": "Cr–Cr", "distance_Å": 3.08, "neighbours": 1, "J_meV": 44.5}, {"pair": "Cr–Cr", "distance_Å": 3.08, "neighbours": 1, "J_meV": 24.0}, {"pair": "Cr–Cr", "distance_Å": 4.63, "neighbours": 4, "J_meV": 3.9}, {"pair": "Cr–Cr", "distance_Å": 5.56, "neighbours": 8, "J_meV": 2.9}, {"pair": "Cr–Cr", "distance_Å": 6.17, "neighbours": 2, "J_meV": -1.2}, {"pair": "Cr–Cr", "distance_Å": 7.24, "neighbours": 4, "J_meV": 0.6}, {"pair": "Cr–Cr", "distance_Å": 7.24, "neighbours": 2, "J_meV": 0.3}, {"pair": "Cr–Cr", "distance_Å": 7.24, "neighbours": 2, "J_meV": -0.1}]}, "ground_state": {"method": "r²SCAN+U", "program": "dft", "energy_above_hull_meV_per_atom": 71, "magnetic_order": "ferromagnetic"}, "notes_on_the_results": {"notes": ["An oxide or a halide without a gap is often a false metal, whose couplings can be far from the real crystal's.", "In this calculation it is a metal.", "All of one atom's couplings add up to: Cr +108 meV. The model fades them out between 12 and 24 Å, and each sum is of the faded ones, though the chief couplings are given whole.", "In the model this order is stable against every small turn, so no spiral, canting or other order lies lower.", "The magnons are from linear spin-wave theory without anisotropy. Their stiffness is the geometric mean of three principal values that run from 180 to 290 meV Å². The higher magnons would be broadened by the electrons' spin flips.", "The response is on a k-mesh of 864 points, with a smearing of 0.1 eV.", "A metal's distant couplings converge slowly. In our test on 142 metals of up to 16 atoms, by the force theorem, a k-mesh 1.5 times as fine, with the couplings faded out by 36 Å, changed the mean-field temperature by a median 1%. It changed those stiffnesses and magnon speeds that we would give as values by a median 3%, and one in ten by over 14%, and it reversed the order's stability against small turns in 9 of the metals.", "The remaining notes are on the crystal's structure and ground state.", "The ground state's Fermi level lies about 0.6 eV below a gap of about 1.0 eV, with 1 hole between them for every 12 atoms.", "The crystal comes out as a metal with its U, which suits insulators: a U favours moments, and an order of charges or orbitals that would open a gap can be missed."]}, "run_times": {"this_property": ["r²SCAN single point (12 atoms, 96 k-points, spin-polarised, light settings): 16 s on 4 vCPUs (AMD EPYC).", "r²SCAN single point with exchange couplings (12 atoms, 864 k-points, spin-polarised): 7.0 min on 8 vCPUs (Intel Xeon).", "UppASD, classical Heisenberg Monte Carlo temperature scan with the model's ground state and spin waves (2 spins and 894 couplings per cell, supercells of some thousands of spins): 3.4 min on 2 vCPUs (AMD EPYC).", "Together these used 64 vCPU-minutes."]}}